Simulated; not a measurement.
{"formula": "Cs2KNpCl6", "space_group": "R-3m", "property": "orbital make-up of the electronic states", "method": {"name": "r²SCAN+U (U = 1 eV on Np), with Löwdin's projections of the states", "program": "dft", "known_error": "We haven't tested it with a U on an f shell, and without a U another choice of orbitals often changes a share by 10 to 60% of itself, and typically moves a centre by 0.1 eV, or by 0.3 for an early metal's d and 0.7 for a metal's p."}, "notes": ["The DFT code projects the states on free atoms' orbitals, made orthogonal by Löwdin's method, and our own script averages over energy, so counts and shares are approximate.", "A shell's centre is the mean energy of the middle 80% of its filled states, over all its element's atoms, and its marks are the means around their 10% and 90% points. Its count includes its share of the bonds, so a formally empty shell has one too.", "Energies are from the valence-band top, and states are counted down to −12 eV, or −17 for Cs 5p, K 3p, Np 6d and Cl 3p. A shell may have gaps between its marks, so its centre is a mean and needn't be a level. Weight in a distant band can pull a mark far out, and the centre too.", "The U lowers the filled states of the shell that it acts on and raises the empty ones, so these figures depend on its size.", "In reality the 5f states of Np are much changed by spin–orbit coupling and by correlation, which are left out, so their figures are only a rough guide.", "The shares of the highest filled and the lowest empty state are means over any states that are degenerate with them. Those within 0.3 eV can differ, since a flatter band nearby can outweigh that state.", "The rest of the states lies in shells that aren't named, such as most elements' outer s, or in no orbital, as between the atoms. Most metals' empty p shells aren't projected on, so their neighbours' counts and shares take in part of that weight.", "The empty d shell of Cs isn't projected on, so the other atoms' shares take in part of that weight.", "The d shell of Np is wide enough to take in part of the neighbours' states, so its weight in the filled states can be too high.", "These states are calculated without spin–orbit coupling, which would split Cs 5p.", "The remaining notes are on the crystal's structure and ground state.", "The ground state's moments on neptunium are the spins alone, without the orbital moments that spin–orbit coupling brings. The real moments on neptunium, and their order, may be quite different, or they may vanish.", "r²SCAN+U can choose the wrong magnetic order, or give one to a crystal that really has none."], "caution": "The crystal's structure or ground state is in some doubt; see the notes after the results.", "structure": {"cell": {"a": 8.066, "c": 19.801}, "sites": [["Cs", "6c", 0, 0, 0.2592], ["K", "3a", 0, 0, 0], ["Np", "3b", 0, 0, 0.5], ["Cl", "18h", 0.1568, 0.8432, 0.5826]], "relaxed_in": "r²SCAN+U (U = 1 eV on Np)", "starting_structure": "a calculated one from the Open Quantum Materials Database"}, "values": {"filled_shells": {"Cs 5p": {"electrons_per_atom": 6.0, "centre_eV": -8.7, "lower_mark_eV": -8.7, "upper_mark_eV": -8.7}, "K 3p": {"electrons_per_atom": 6.0, "centre_eV": -13.13, "lower_mark_eV": -13.3, "upper_mark_eV": -13.1}, "Np 6d": {"electrons_per_atom": 1.7, "centre_eV": null, "lower_mark_eV": null, "upper_mark_eV": -3.6}, "Np 5f": {"electrons_per_atom": 4.2, "centre_eV": -0.31, "lower_mark_eV": -2.2, "upper_mark_eV": 0.0}, "Cl 3p": {"electrons_per_atom": 5.6, "centre_eV": -3.26, "lower_mark_eV": -4.0, "upper_mark_eV": -2.7}}, "shares_within_0.3_eV_of_the_valence_band_top_percent": {"Np 5f": 91, "Cl 3p": 8, "the rest": 1}, "shares_within_0.3_eV_of_the_conduction_band_bottom_percent": {"Np 5f": 95, "Cl 3p": 3, "the rest": 3}, "shares_of_the_highest_filled_state_percent": {"Np 5f": 88, "Cl 3p": 11, "the rest": 1}, "shares_of_the_lowest_empty_state_percent": {"Np 5f": 96, "Cl 3p": 1, "the rest": 3}, "other_spins_edge_below_the_valence_band_top_eV": 2.53, "other_spins_edge_above_the_conduction_band_bottom_eV": 0.46, "top_and_bottom_have_opposite_spins": false}, "ground_state": {"method": "r²SCAN+U", "program": "dft", "energy_above_hull_meV_per_atom": 22, "magnetic_order": "ferromagnetic", "kind_of_order_is_decided_in_this_method": false}, "notes_on_the_results": {"notes": ["Part of Np 6d lies far down, among the s bands, which pull its lower mark down to −15.5 eV, and can pull its centre too, which comes out at −5.90 eV, so neither is given as a value.", "The highest energy at which Cs 5p holds most of the states is −8.63 eV, and the next band begins 4.00 eV above that. The highest energy at which K 3p holds most of the states is −13.08 eV, and the next band begins 4.30 eV above that.", "The remaining notes are on the crystal's structure and ground state.", "The magnetic order is undecided, since the lowest states are too close to rank with confidence. The spins lie 8.1 Å or more apart and hardly couple, so they would be paramagnetic at all but the lowest temperatures.", "The electrons with a U may settle in several states, and this is the lowest that a search found in this cell."]}, "run_times": {"this_property": ["r²SCAN+U single point with density of states (10 atoms, 4×4×4 k-mesh, 9×9×9 k-mesh for the density of states, spin-polarised): 48 s on 16 vCPUs (Intel Xeon)."]}}